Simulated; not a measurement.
{"formula": "K3As11", "space_group": "Pbcn", "property": "Bader charges", "method": {"name": "r²SCAN+rVV10, with Bader's analysis of the density", "program": "our DFT code", "known_error": "In our tests on over 100 crystals, our DFT code's and VASP's mean charges of an element differed by 0.01 e in the median, and by about 0.3 e at most, in perchlorates, where our DFT code's match a calculation with all the electrons."}, "notes": ["Sites are numbered by element in the order of the structure's list, and are given only where an element's atoms differ by 0.05 e or more.", "A Bader charge is not an oxidation state: in a salt it's usually smaller, and in an alloy it also counts how the atoms share the space.", "Our own script averages the atoms' charges, and gives any maximum of the density on a bond between two like atoms of a non-metal or metalloid to those atoms.", "The remaining notes are on the crystal's structure and ground state.", "The gap in r²SCAN+rVV10 is typically 20 to 30% too narrow, by our tests."], "structure": {"cell": {"a": 10.944, "b": 14.399, "c": 10.652}, "sites": [["K", "4c", 0, 0.2082, 0.25], ["K", "8d", 0.2333, 0.4853, 0.0895], ["As", "4c", 0, 0.9793, 0.25], ["As", "8d", 0.0249, 0.3608, 0.487], ["As", "8d", 0.0824, 0.1299, 0.8974], ["As", "8d", 0.0859, 0.3911, 0.8238], ["As", "8d", 0.1059, 0.2148, 0.554], ["As", "8d", 0.1904, 0.2446, 0.7655]], "relaxed_in": "r²SCAN+rVV10", "starting_structure": "a calculated one from the Materials Project"}, "values": {"mean_charges_e": {"K": 0.8, "As": -0.22}, "charges_of_unlike_sites_e": {"As1": -0.5, "As2": -0.42, "As3": -0.11, "As4": -0.14, "As5": -0.15, "As6": -0.14}, "mean_basin_volumes_Å3": {"K": 23.0, "As": 31.9}}, "ground_state": {"method": "r²SCAN+rVV10", "program": "our DFT code", "energy_above_hull_meV_per_atom": 0, "magnetic_order": "none"}, "run_times": {"this_property": ["Our DFT code, r²SCAN+rVV10 single point with Bader charges (56 atoms, 24 k-points): 46 s on 16 vCPUs (AMD EPYC)."]}}